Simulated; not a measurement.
{"formula": "TaRu", "space_group": "P4/mmm", "property": "a calculation that gave no result", "of": {"calculation": "a random alloy's supercell", "settings": {"element": "Ta", "by": "V", "share": 0.75}}, "method": {"name": "a random alloy's supercell, for the crystal as relaxed in r²SCAN", "program": "dft"}, "notes": ["Those differ slightly, which adds to the error of any difference between the runs, and can by itself fail a check.", "The remaining notes are on the crystal's structure and ground state.", "A real form can lie above another if it is made at high pressure or temperature. DFT can also misrank two forms, as r²SCAN puts rutile above anatase, and hcp Co above bcc."], "caution": "The crystal's structure or ground state is in some doubt; see the notes after the results.", "structure": {"cell": {"a": 3.044, "c": 3.393}, "sites": [["Ta", "1a", 0, 0, 0], ["Ru", "1d", 0.5, 0.5, 0.5]], "relaxed_in": "r²SCAN", "starting_structure": "a measured one from the Crystallography Open Database"}, "ground_state": {"method": "r²SCAN", "program": "dft", "energy_above_hull_meV_per_atom": 76, "magnetic_order": "none"}, "notes_on_the_results": {"notes": ["It was stopped before it finished.", "The remaining notes are on the crystal's structure and ground state.", "The crystal lies 76 meV per atom above another structure of this formula, one from our own calculations in space group P2/m."]}, "run_times": {"this_calculation": ["The learned potential PET-OMat, first guess at the structure, which DFT may not use (2 atoms): 10 s on 4 vCPUs (AMD EPYC).", "r²SCAN single point, 7 runs: from 6 s (2 atoms, 320 k-points, spin-polarised) to 15 s (8 atoms, 512 k-points, spin-polarised, light settings) on 4 vCPUs (AMD EPYC), summing to 55 s.", "r²SCAN relaxation, 5 runs (2 atoms): from 7 s (1,296 k-points, spin-polarised, 2 steps) to 24 s (3,168 k-points, spin-polarised, 7 steps) on 4 vCPUs (AMD EPYC), summing to 80 s.", "r²SCAN relaxation, 2 runs (spin-polarised, 5 steps): 11 s (2 atoms, 7,680 k-points) and 24 s (4 atoms, 3,840 k-points) on 16 vCPUs (AMD EPYC).", "r²SCAN single point, 3 runs (4 atoms, spin-polarised, light settings): from 9 s to 36 s (both of those: 1,008 k-points) on 4 vCPUs, summing to 60 s.", "r²SCAN single point (8 atoms, 500 k-points, spin-polarised, light settings): 14 s on 16 vCPUs (AMD EPYC).", "r²SCAN relaxation, with its SCF unconverged, 3 runs (spin-polarised): from 2.1 min (4 atoms, 700 k-points, 11 steps) to 3.1 h (60 atoms, 48 k-points) on 16 vCPUs (AMD EPYC), summing to 4.5 h.", "r²SCAN relaxation (4 atoms, 700 k-points, spin-polarised, 9 steps): 3.2 min on 16 vCPUs (AMD EPYC).", "r²SCAN single point with band energies (2 atoms, 7,680 k-points, bands at 637 k-points, spin-polarised): 24 s on 4 vCPUs (Intel Xeon).", "The learned potential PET-OMat, relaxations of the shaken end members, with the choice of their supercell (60 atoms): 69 s on 4 vCPUs (AMD EPYC).", "icet and the learned potential PET-OMat, search for a special quasirandom structure, and its relaxation to start DFT from (60 atoms): 38 s on 4 vCPUs (AMD EPYC).", "r²SCAN relaxation, out of memory (60 atoms, 48 k-points, spin-polarised): 6 s on 32 vCPUs (AMD EPYC).", "Together these used 74 vCPU-hours."]}}